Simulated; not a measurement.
{"formula": "La6P5Se", "space_group": "C2/m", "property": "Bader charges", "method": {"name": "r²SCAN+rVV10, with Bader's analysis of the density", "program": "our DFT code", "known_error": "In our tests on over 100 crystals, our DFT code's and VASP's mean charges of an element differed by 0.01 e in the median, and by about 0.3 e at most, in perchlorates, where our DFT code's match a calculation with all the electrons."}, "notes": ["A Bader charge is not an oxidation state: in a salt it's usually smaller, and in an alloy it also counts how the atoms share the space.", "Our own script averages the atoms' charges, and gives any maximum of the density on a bond between two like atoms of a non-metal or metalloid to those atoms.", "Electrons between the atoms, as in an electride, count as an atom's unless the density has a maximum there."], "structure": {"cell": {"a": 7.412, "b": 12.841, "c": 7.409, "beta": 109.48}, "sites": [["La", "4i", 0.2442, 0, 0.7547], ["La", "8j", 0.2448, 0.1704, 0.246], ["P", "2a", 0, 0, 0], ["P", "4g", 0, 0.335, 0], ["P", "4h", 0, 0.167, 0.5], ["Se", "2d", 0, 0.5, 0.5]], "relaxed_in": "r²SCAN+rVV10", "starting_structure": "a calculated one from the Alexandria database"}, "values": {"mean_charges_e": {"La": 1.69, "P": -1.76, "Se": -1.37}, "mean_basin_volumes_Å3": {"La": 22.5, "P": 32.9, "Se": 33.1}}, "ground_state": {"method": "r²SCAN+rVV10", "program": "our DFT code", "energy_above_hull_meV_per_atom": 0, "magnetic_order": "none"}, "run_times": {"this_property": ["Our DFT code, r²SCAN+rVV10 single point with Bader charges (12 atoms, 288 k-points): 27 s on 16 vCPUs (AMD EPYC)."]}}